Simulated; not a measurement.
{"formula": "CaMoO4", "space_group": "I4_1/a", "property": "a first look at the mean thermal expansion and, from orthorhombic up, each axis's", "method": {"name": "quasi-harmonic phonons in a learned potential, starting from the crystal as relaxed in r²SCAN", "program": "the learned potential PET-MAD", "settings": {"potential": "PET-MAD"}, "run_in": "PET-MAD", "by_quantity": ["bulk modulus: PET-MAD, Reuss's bound at 300 K, on a structure that the potential relaxed and DFT didn't", "Grüneisen parameter: PET-MAD, quasi-harmonic to first order, on a structure that the potential relaxed and DFT didn't, at 300 K", "heat capacity: PET-MAD, quasi-harmonic to first order, at constant pressure, on a structure that the potential relaxed and DFT didn't, at 300 K", "linear thermal expansion: PET-MAD, quasi-harmonic to first order, on a structure that the potential relaxed and DFT didn't, at 300 K; a mean over directions", "mean linear thermal expansion: PET-MAD, quasi-harmonic to first order, on a structure that the potential relaxed and DFT didn't; a mean over directions"], "in_general": "The potential, not DFT, relaxes the crystal, whose phonons are calculated with it pulled and pushed. Grüneisen's relation gives the expansion, at the volume of 0 K. A potential's phonons can change erratically with strain. Which axis expands most is often wrong. The potential gives the forces and stresses. Our own scripts relax the crystal and take its compliance and force constants by finite differences, phonopy interpolates those, and the scripts sum over the modes.", "caveats": ["This first-order formula was chosen here over the full quasi-harmonic one because it matched measured expansions better, and this crystal may have been among those compared."]}, "caution": "Some of these results are doubtful; see the notes after them.", "structure": {"origin_choice": 2, "cell": {"a": 5.226, "c": 11.383}, "sites": [["Ca", "4a", 0, 0.25, 0.125], ["Mo", "4b", 0, 0.25, 0.625], ["O", "16f", 0.1506, 0.0075, 0.7097]], "relaxed_in": "r²SCAN", "starting_structure": "a measured one from the Crystallography Open Database"}, "values": {"mean_linear_thermal_expansion_at_300_K_by_a_learned_potential_in_10⁻⁶/K": 11.2, "mean_linear_thermal_expansion_from_300_to_1000_K_by_a_learned_potential_in_10⁻⁶/K": 12.4, "mean_Grüneisen_parameter_at_300_K_by_a_learned_potential": 1.13, "thermal_pressure_coefficient_at_300_K_by_a_learned_potential_in_MPa/K": 2.73, "Reuss_bulk_modulus_at_300_K_by_a_learned_potential_in_GPa": "79.5 (and 83.8 at 0 K without vibrations)", "heat_capacity_at_constant_pressure_at_300_K_by_a_learned_potential_in_J/(K·mol_of_atoms)": 19.3, "thermal_expansion_along_a_at_300_K_by_a_learned_potential_in_10⁻⁶/K": 11.8, "thermal_expansion_along_b_at_300_K_by_a_learned_potential_in_10⁻⁶/K": 11.8, "thermal_expansion_along_c_at_300_K_by_a_learned_potential_in_10⁻⁶/K": 9.8}, "notes_on_the_results": {"notes": ["Thermal expansion, quasi-harmonic to first order, in the learned potential PET-MAD, which learned r²SCAN. The potential itself relaxed the crystal, to 12.99 Å³ per atom, and every value here is for that structure, which DFT didn't relax. The phonons are on a dense mesh, with the crystal pulled and pushed a little. The axes are those of its cell in I4_1/a, with a = 5.22 and c = 11.43 Å. The values along them are very unsure: the length of our pulls alone can part two equivalent directions by 10 × 10⁻⁶/K, as it did when hcp Zr was treated as orthorhombic. It leaves out electrons, spins, defects, melting and other changes of phase, and any anharmonicity beyond the modes' shift with strain.", "At 300 K the mean linear coefficient is 11.2 × 10⁻⁶/K: 11.8 across c and 9.8 along c. The mean coefficient is 5.7 at 100 K, 9.7 at 200 K, 11.9 at 400 K, 12.2 at 500 K, 12.6 at 700 K, 12.8 at 1000 K and 12.9 at 1300 K, and averages 12.4 from 300 to 1000 K. The modes and the stiffness are kept as at 0 K, so a real crystal's coefficient usually rises further when hot.", "At 300 K the coefficient is the mean Grüneisen parameter, 1.13, times the heat capacity, 2.42 J/(K cm³), over three times the bulk modulus, 81.4 GPa by Reuss's bound, all at the volume that zero-point motion gives at 0 K. The first two multiply to the thermal pressure coefficient, by which the pressure rises at fixed volume: 2.73 MPa/K.", "The lowest third of the modes, at 139 cm⁻¹ on average and with 39% of their kinetic energy on O, have a Grüneisen parameter of 1.20, and add 5.0 × 10⁻⁶/K to the mean coefficient. For the middle third (278 cm⁻¹, 74% on O) those are 1.32 and 4.9, and for the highest (669 cm⁻¹, 88% on O) 0.62 and 1.3.", "If the cell were held, the thermal pressure would grow by 2.94 across c and 2.42 along c, in MPa/K. The compliances that turn that into strain, at the volume of 0 K, are S₁₁ + S₁₂ = 6.00, S₁₃ = −2.40 and S₃₃ = 9.86 per TPa.", "Zero-point motion changes the static crystal's volume by +0.76%, and warming to 300 K by a further +0.62%. That takes the bulk modulus from the static crystal's 83.8 GPa to 79.5. The heat capacity at 300 K is 19.0 J/(K·mol of atoms) at constant volume, and 19.3 at constant pressure."], "on_the_method": {"caveats": ["The phonons are on a dense mesh, with the crystal pulled and pushed a little. The axes are those of its cell in I4_1/a, with a = 5.22 and c = 11.43 Å. The values along them are very unsure: the length of our pulls alone can part two equivalent directions by 10 × 10⁻⁶/K, as it did when hcp Zr was treated as orthorhombic. It leaves out electrons, spins, defects, melting and other changes of phase, and any anharmonicity beyond the modes' shift with strain."]}}, "run_times": {"this_calculation": ["The learned potential PET-MAD, relaxation (12 atoms): 13 s on 4 vCPUs (AMD EPYC).", "The learned potential PET-MAD, relaxation, and quasi-harmonic phonons in supercells (12-atom unit cell): 99 s on 4 vCPUs (Intel Xeon).", "Together these used 7.5 vCPU-minutes."]}}